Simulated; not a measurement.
{"formula": "HfMn2Al5", "space_group": "I4/mmm", "property": "magnetic ground state among collinear orders", "method": {"name": "r²SCAN", "program": "dft", "known_error": "On metals of V to Ni other than oxides and halides in our tests, it told rightly whether a magnet has a net moment or is an antiferromagnet in 82 of 96, made strong magnets' net moments 14% too large on average, and gave moments to 13 of 22 that have no magnetic order. Its competing phases and elements may have used any of our builds. Put on one zero, their energies agreed within 0.13 meV per atom in nine of ten, but about one magnetic run in fifty ended in another state."}, "notes": ["The moments are spins alone, and a site's is that within a sphere whose radius is about 0.4 of its atom's shortest bond.", "A label such as Al2 counts that element's sites, in the structure's order.", "The values with spin–orbit coupling rest on a further run, with no atom moved and the spins started along c. All the others leave it out.", "Moments that are too large can reverse the polarisation's sign, as they do in iron.", "In our tests r²SCAN made most magnetic metals' net moments too large, a few by over half. A weak moment can be several times too large, and even a large one may not be real."], "caution": "Some of these results are doubtful; see the notes after them.", "values": {"magnetic_order": "ferromagnetic", "kind_of_order_is_decided_in_this_method": true, "net_moment_μB_per_formula_unit": 5.63, "magnetisation_T": 0.54, "site_moments_μB": {"Mn": 2.95, "Al2": -0.06}, "spin_polarisation_at_fermi_level_percent": -28, "with_spin_orbit": {"sizes_of_spin_moments_μB": {"Mn": 2.94}, "net_spin_moment_μB_per_formula_unit": 5.61}, "without_it_on_the_same_k_points": {"sizes_of_spin_moments_μB": {"Mn": 2.95}, "net_spin_moment_μB_per_formula_unit": 5.62}, "list_of_orders": [{"order": "parallel spins", "energy_meV_per_magnetic_atom": 0}, {"order": "spins opposed in none of the Mn–Mn pairs at 2.81 Å, none at 3.96 Å and all at 7.54 Å", "energy_meV_per_magnetic_atom": 6.4}, {"order": "spins opposed in 1/4 of the Mn–Mn pairs at 2.81 Å, half at 3.96 Å and none at 7.54 Å", "energy_meV_per_magnetic_atom": 91}, {"order": "spins opposed in half of the Mn–Mn pairs at 2.81 Å, half at 3.96 Å and all at 7.54 Å", "energy_meV_per_magnetic_atom": 140}, {"order": "spins opposed in all of the Mn–Mn pairs at 2.81 Å, none at 3.96 Å and none at 7.54 Å", "energy_meV_per_magnetic_atom": 315}]}, "structure": {"cell": {"a": 3.957, "c": 15.503}, "sites": [["Hf", "2a", 0, 0, 0], ["Mn", "4e", 0, 0, 0.2431], ["Al", "2b", 0, 0, 0.5], ["Al", "8g", 0, 0.5, 0.1375]], "relaxed_in": "r²SCAN", "starting_structure": "a calculated one from the Open Quantum Materials Database"}, "ground_state": {"method": "r²SCAN", "program": "dft", "energy_above_hull_meV_per_atom": 0}, "notes_on_the_results": {"notes": ["By their coarse meshes of k-points, the list's energies can be several meV off.", "The polarisation is averaged over about 0.1 eV, and is negative since it favours the minority spin.", "This is the lowest state found from 11 collinear starts. The list's distances and energies, per Mn, are from rougher runs with fewer k-points, on the structure relaxed from parallel spins. With the two compared states relaxed and with the full k-points, the best other state lies 10.3 meV per Mn higher. The list leaves out further states, from +172 up."]}}